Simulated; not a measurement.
{"formula": "Sc3Rh2Ga9", "space_group": "Immm", "property": "optical response and colour of a metal", "method": {"name": "r²SCAN", "program": "dft", "known_error": "In our tests on 21 metals, its reflectance near 633 nm missed the measured one by 4 percentage points in the median, but by 19 to 28 in copper, TiN and AuAl₂, and in an earlier test by 38 in VN."}, "notes": ["The spectrum is that of independent particles, without local fields or spin–orbit coupling. The free electrons' damping isn't calculated, but taken as 0.1 eV. The transitions between bands are smeared by 0.1 eV, and their lifetimes, which would smooth peaks and dips, are left out.", "A reflectance is a flat surface's at normal incidence, and the colour is that of its mirror reflection in daylight. They and ε are means over polarisations. The film is free-standing and has that mean ε, and the sunlight is AM1.5G. The sphere is far smaller than the wavelength, and a value for a range is a mean over photon energy.", "The lowest plasmon is taken as the first energy at which ε₁ rises through zero with an ε₂ under 2, or under 5 if that zero is sharp. The strongest peak of energy loss can lie far higher. Over 8 eV ε₁ often grazes zero, so the plasmon can be many eV wide, and another zero could have counted. Its energy hasn't been tested against measurement."], "structure": {"cell": {"a": 4.115, "b": 9.325, "c": 11.938}, "sites": [["Sc", "2a", 0, 0, 0], ["Sc", "4i", 0, 0, 0.2962], ["Rh", "4h", 0, 0.1705, 0.5], ["Ga", "2d", 0.5, 0, 0.5], ["Ga", "8l", 0, 0.2849, 0.1374], ["Ga", "8l", 0, 0.3675, 0.3493]], "relaxed_in": "r²SCAN", "starting_structure": "a calculated one from the Alexandria database"}, "values": {"unscreened_plasma_energy_of_free_electrons_eV": 3.11, "least_unscreened_plasma_energy_over_polarisations_eV": 2.75, "polarisation_of_plasmon_and_onset": "along a", "lowest_plasmon_eV": 15.2, "interband_onset_eV": null, "reflectance_percent": {"450 nm": 52, "550 nm": 57, "633 nm": 56, "650 nm": 55}, "permittivity_at_633_nm": {"ε1": 6.9, "ε2": 28}, "interband_ε2": {"0.5 eV": 26, "0.75 eV": 25, "1 eV": 34, "1.25 eV": 28, "1.5 eV": 36, "2 eV": 28, "3 eV": 16, "5 eV": 12}, "colour_CIELAB": {"L*": 80, "a*": -2, "b*": 4, "C*": 4}, "sunlight_absorbed_by_an_opaque_piece_percent": 44, "daylight_through_a_10_nm_film_percent": 17, "width_of_hyperbolic_range_eV": 0.0, "absorption_of_a_small_sphere_in_water_um2_per_um3": {"400 to 700 nm": 12, "700 to 1350 nm": 3.6}, "mean_interband_ε2_from_800_to_2500_nm": 30}, "ground_state": {"method": "r²SCAN", "program": "dft", "energy_above_hull_meV_per_atom": 20, "magnetic_order": "none"}, "notes_on_the_results": {"notes": ["The free electrons' plasma energy is 3.11 eV (3.6 along a, 2.7 along b and 3.0 along c). The plasmon is given for light polarised along a, where the crystal conducts best. That polarisation's ε₁ first rises through zero at 0.64 eV, but with an ε₂ of 34 that is too damped to count as a plasmon. The lowest zero that is sharp, or has little loss, is the plasmon at 15.20 eV.", "Up to 8 eV, the mean ε₂ of the transitions between bands has a local peak of 37 at 1.5 eV. For light polarised along a, the ε₂ of the transitions between bands is already over 1 at 0.3 eV, the lowest energy that is looked at, so no onset is given. A clear window, in which it stays under 1 just above the plasmon, is looked for only where the plasmon lies under 5 eV.", "At 633 nm, depending on the polarisation, it reflects 53% along a, 58% along b and 56% along c, a contrast of 5 points.", "The absorption of a small sphere of it in water has no strong, clear peak between 0.5 and 5 eV, but rises to 47 μm² per μm³ by 5 eV. The sphere's plasmon needs ε₁ near −3.5 and a small ε₂.", "From 2.57 eV to 4.09 eV, ε₁ is negative for one polarisation and positive for another, and that is the widest of several such stretches. But to count as hyperbolic it has to be larger in size than ε₂ in both, and no such range is 0.05 eV wide. Within that stretch it comes nearest at 3.10 eV, where ε is 0.55 + 17i along a, −2.8 + 16i along b and 2.6 + 15i along c."]}, "run_times": {"this_property": ["r²SCAN single point with independent-particle optics (14 atoms, 288 k-points, 144-point k-mesh for the optics, 187 bands, k·p interpolation between the k-points): 2.5 min on 4 vCPUs (AMD EPYC)."]}}